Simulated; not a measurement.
{"property": "binding energies and charge levels of a defect pair", "host": "3C-SiC", "formula": "SiC", "space_group": "F-43m", "defect": "a vacancy of C next to a vacancy of C", "symbol": "v_C–v_C", "method": "The defects' values and the gaps are calculated by DFT, and not measured. The main ones are the hybrid HSE06's, with r²SCAN's beside them where those were obtained. The program is the DFT code, a plane-wave PAW code, at 420 eV, with one mean-value k-point in each supercell. In every functional the cell is held at r²SCAN's lattice, and the host's sites and the distances between them are r²SCAN's. At each charge r²SCAN relaxed many starts in the small cell (sites, bonds made or broken, spins and random moves), and the best of those in the main cell. HSE06 then relaxed the best few at the charges that might be stable, with further starts where a carrier might settle on one atom. In the main cell the lowest states' energies add r²SCAN's change from that k-point to a 2×2×2 mesh. Charged cells have Kumagai and Oba's correction (Phys. Rev. B 89, 195205), by our own code, with the static permittivity. Band edges are the perfect crystal's in the same functional, a hybrid's from a coarse mesh plus r²SCAN's change to a fine one, and they aren't shifted to the measured gap. As a check of the size, r²SCAN's lowest structures were relaxed again in the large cell. There is no spin–orbit coupling, dispersion term or vibrational energy. Each run's spin is collinear and fixed. Open shells with no net spin were tried only on dangling bonds in a covalent crystal, or where some moments had turned over by themselves. Holes on separate anions were mostly tried only with parallel spins, so their net spin is undecided.", "known_error": "Against 60 measured levels of pairs, most of them in Si and none a deep one in an oxide, this method's HSE06 missed by 0.09 eV on average and by at most 0.42, so close levels or spins may be in the wrong order, and 14 of the 60 came out metastable or at or beyond a band's edge. Against 18 measured binding energies HSE06 missed by 0.21 eV on average and by at most 0.74, nearly always binding too strongly. Other functionals' values weren't checked against measurements. Levels in wide-gap oxides and nitrides are probably less sure, since they move with the share of exact exchange. The large cell moved about 95% of r²SCAN's levels and bindings by 0.09 eV or less, though it tends to move a layered host's further. Searching 61 defects again, with three times the random moves, found a lower state in HSE06 for 5 of them, by 0.2 to 0.5 eV, and at 7 of 183 stable charges.", "definitions": "The two parts are nearest neighbours of their kinds of site, and an interstitial lies beside its partner or on an atom beside it. A binding energy is the separate parts' energy less the pair's, so it's positive where they attract. At a fixed charge the parts share it in the cheapest way that their counted states allow, which may leave a hole (h⁺) or an electron (e⁻) to the crystal. At a given Fermi level each has its own stable charge, and electrons come and go at that level. A neutral defect is the lowest of its neutral state and its charged ones with their carriers given to the crystal, at the band's edge or self-trapped. Each charge has the lowest sites, shape and spin that were found for it, so a level may join states on unlike sites. Levels are thermodynamic. Stable charges, structures and unlabelled values are HSE06's. A level at or just beyond an edge is of a localised state, and may lie inside the real gap, above all where HSE06's is too narrow. Another functional's values are for the same charges, from its own valence band, and may lie outside its own gap. They're left out where no such state was obtained in it, or its lowest isn't counted. A state isn't counted if a carrier has over 30% of its weight spread on the far half of the atoms, so shallow, hydrogen-like levels are missing, and such a donor or acceptor shows as charged across the gap. Nor is one in which the host breaks down at an extreme charge, by joining its anions with more holes than the parts bring or by further atoms leaving their sites, though most that have a milder charge's shape do count, as do most pairs with v_O at +2. Such states weren't searched in full. A state's energy is its cell's less the perfect cell's, with its electrons exchanged at the valence band's top and no reservoir for its atoms. Its nearest atoms are in Å from its middle. An atom's moment is the spin in its share of the cell, which can be a neighbour's dangling bond's. A small v is a vacancy.", "notes_with_values_in_HSE06_unless_they_name_another_method": [], "band_gap_eV": {"HSE06": 2.23, "r2SCAN": 1.71}, "binding_energies": {"at_fixed_charge": [{"reaction": "v_C(+2) + v_C(+2) → v_C–v_C(+4)", "binding_eV": {"HSE06": -1.38, "r2SCAN": -1.4, "r2SCAN_in_the_large_cell": -1.41}}, {"reaction": "v_C(+1) + v_C(+2) → v_C–v_C(+3)", "binding_eV": {"HSE06": -0.09, "r2SCAN": -0.1, "r2SCAN_in_the_large_cell": -0.1}}, {"reaction": "v_C(+1) + v_C(+1) → v_C–v_C(+2)", "binding_eV": {"HSE06": 1.14, "r2SCAN": 1.0, "r2SCAN_in_the_large_cell": 1.01}}, {"reaction": "v_C(0) + v_C(+1) → v_C–v_C(+1)", "binding_eV": {"HSE06": 1.55, "r2SCAN": 1.54, "r2SCAN_in_the_large_cell": 1.54}}, {"reaction": "v_C(0) + v_C(0) → v_C–v_C(0)", "binding_eV": {"HSE06": 1.55, "r2SCAN": 1.63, "r2SCAN_in_the_large_cell": 1.61}}], "by_fermi_level_in_HSE06": [{"fermi_level": "the valence band's top", "reaction": "v_C(+2) + v_C(+2) → v_C–v_C(+4)", "binding_eV": {"HSE06": -1.38}}, {"fermi_level": "mid-gap", "reaction": "v_C(+2) + v_C(+2) + 2 e⁻ → v_C–v_C(+2)", "binding_eV": {"HSE06": -0.14}}, {"fermi_level": "the conduction band's bottom", "reaction": "v_C(0) + v_C(0) → v_C–v_C(0)", "binding_eV": {"HSE06": 1.55}}], "between_neutral_defects_in_HSE06": {"binding_eV": {"HSE06": 1.55}, "with_their_carriers_in_the_crystal": []}, "further_apart_in_r2SCAN": {"charge": 0, "about": "Some pairings beyond nearest neighbours, on the nearest pair's kinds of site, each relaxed once at its spin, with no search. A negative energy means that it's bound more strongly.", "pairings": [{"sites_apart_Å": 4.36, "energy_above_the_nearest_pair_eV": {"r2SCAN": 1.76}}]}}, "stable_charges_in_HSE06": [4, 3, 2, 1, 0], "charge_transition_levels": [{"transition": "(+4/+3)", "above_valence_band_eV": {"HSE06": 0.46, "r2SCAN": 0.01, "r2SCAN_in_the_large_cell": -0.02}, "below_conduction_band_in_HSE06_eV": 1.77}, {"transition": "(+3/+2)", "above_valence_band_eV": {"HSE06": 0.52, "r2SCAN": 0.2, "r2SCAN_in_the_large_cell": 0.17}, "below_conduction_band_in_HSE06_eV": 1.7}, {"transition": "(+2/+1)", "above_valence_band_eV": {"HSE06": 1.41, "r2SCAN": 0.97, "r2SCAN_in_the_large_cell": 0.97}, "below_conduction_band_in_HSE06_eV": 0.81}, {"transition": "(+1/0)", "above_valence_band_eV": {"HSE06": 1.81, "r2SCAN": 1.43, "r2SCAN_in_the_large_cell": 1.43}, "below_conduction_band_in_HSE06_eV": 0.42}], "parts_alone": {"v_C": {"stable_charges_in_HSE06": [2, 1, 0], "charge_transition_levels": [{"transition": "(+2/+1)", "above_valence_band_eV": {"HSE06": 1.75, "r2SCAN": 1.3, "r2SCAN_in_the_large_cell": 1.29}, "below_conduction_band_in_HSE06_eV": 0.47}, {"transition": "(+1/0)", "above_valence_band_eV": {"HSE06": 1.82, "r2SCAN": 1.52, "r2SCAN_in_the_large_cell": 1.5}, "below_conduction_band_in_HSE06_eV": 0.41}]}}, "states": [{"method": "HSE06, with r²SCAN's change to the finer mesh in its energy", "charge": 4, "stable_for_fermi_levels_eV": [0.0, 0.46], "net_spin_μB": 0, "structure": "A 4-fold site of C is empty. A 4-fold site of C is empty. The two empty sites are 3.08 Å apart.", "energy_eV": {"HSE06": 505.852}, "of_which_Kumagai_Oba_correction_eV": 1.884, "nearest_atoms": ["Si 0.00 -1.06 0.00", "Si -0.10 1.17 2.27", "Si -2.27 1.17 0.10", "Si 0.10 1.17 -2.27", "Si 2.27 1.17 -0.10", "Si 2.32 -1.23 2.31", "Si -2.32 -1.23 -2.32"]}, {"method": "HSE06, with r²SCAN's change to the finer mesh in its energy", "charge": 3, "stable_for_fermi_levels_eV": [0.46, 0.52], "net_spin_μB": 1, "structure": "A 4-fold site of C is empty. A 4-fold site of C is empty. The two empty sites are 3.08 Å apart. Its largest moments, in μB, are 0.24 on Si, 0.19 on Si and 0.13 on Si.", "energy_eV": {"HSE06": 506.31}, "of_which_Kumagai_Oba_correction_eV": 1.014, "nearest_atoms": ["Si 0.04 1.04 -0.04", "Si -2.24 -1.13 -0.04", "Si 0.04 -1.13 2.24", "Si 2.25 -1.14 0.07", "Si -0.07 -1.14 -2.25", "Si -2.26 1.14 2.26", "Si 2.26 1.16 -2.26"], "next_state_found": {"method": "HSE06, with r²SCAN's change to the finer mesh in its energy", "higher_by_eV": {"HSE06": 0.03}, "net_spin_μB": 1, "structure": "A 4-fold site of C is empty. A 4-fold site of C is empty. The two empty sites are 3.08 Å apart. Its largest moments, in μB, are 0.32 on Si and 0.21 on Si."}}, {"method": "HSE06, with r²SCAN's change to the finer mesh in its energy", "charge": 2, "stable_for_fermi_levels_eV": [0.52, 1.41], "net_spin_μB": 0, "structure": "A 4-fold site of C is empty. A 4-fold site of C is empty. The two empty sites are 3.08 Å apart. Of the host's other atoms, these have drawn together: Si–Si from 3.08 to 2.41 Å.", "energy_eV": {"HSE06": 506.835}, "of_which_Kumagai_Oba_correction_eV": 0.394, "nearest_atoms": ["Si 0.47 1.09 -0.47", "Si -2.21 -1.13 0.03", "Si -0.03 -1.13 2.21", "Si -2.24 1.09 2.24", "Si 2.18 -1.17 0.10", "Si -0.10 -1.17 -2.18", "Si 2.17 1.30 -2.17"], "next_state_found": {"method": "HSE06", "higher_by_eV": {"HSE06": 0.44}, "net_spin_μB": 0, "structure": "A 4-fold site of C is empty. A 4-fold site of C is empty. The two empty sites are 3.08 Å apart."}}, {"method": "HSE06, with r²SCAN's change to the finer mesh in its energy", "charge": 1, "stable_for_fermi_levels_eV": [1.41, 1.81], "net_spin_μB": 1, "structure": "A 4-fold site of C is empty. A 4-fold site of C is empty. The two empty sites are 3.08 Å apart. Of the host's other atoms, these have drawn together: Si–Si from 3.08 to 2.38 Å. Its largest moments, in μB, are 0.23 on Si, 0.23 on Si and 0.10 on Si.", "energy_eV": {"HSE06": 508.249}, "of_which_Kumagai_Oba_correction_eV": 0.054, "nearest_atoms": ["Si 0.51 0.91 -0.51", "Si -0.11 -1.06 -2.15", "Si 2.15 -1.06 0.11", "Si -2.22 -1.13 0.02", "Si -0.02 -1.13 2.22", "Si -2.23 1.07 2.23", "Si 2.17 1.25 -2.17"], "next_state_found": {"method": "HSE06, with r²SCAN's change to the finer mesh in its energy", "higher_by_eV": {"HSE06": 0.16}, "net_spin_μB": 1, "structure": "A 4-fold site of C is empty. A 4-fold site of C is empty. The two empty sites are 3.08 Å apart. Of the host's other atoms, these have drawn together: Si–Si from 3.08 to 2.46 Å. Its largest moments, in μB, are 0.28 on Si, 0.13 on Si, 0.11 on Si and 0.10 on Si."}}, {"method": "HSE06, with r²SCAN's change to the finer mesh in its energy", "charge": 0, "stable_for_fermi_levels_eV": [1.81, 2.23], "net_spin_μB": 0, "structure": "A 4-fold site of C is empty. A 4-fold site of C is empty. The two empty sites are 3.08 Å apart. Of the host's other atoms, these have drawn together: Si–Si from 3.08 to 2.44 Å, Si–Si from 3.08 to 2.33 Å and Si–Si from 3.08 to 2.44 Å.", "energy_eV": {"HSE06": 510.06}, "of_which_Kumagai_Oba_correction_eV": 0, "nearest_atoms": ["Si 0.56 0.75 -0.56", "Si 2.14 -0.98 0.11", "Si -0.11 -0.98 -2.14", "Si -2.22 1.06 2.22", "Si -0.01 -1.13 2.22", "Si -2.22 -1.13 0.01", "Si 2.18 1.21 -2.18"], "next_state_found": {"method": "HSE06, with r²SCAN's change to the finer mesh in its energy", "higher_by_eV": {"HSE06": 0.21}, "net_spin_μB": 0, "structure": "A 4-fold site of C is empty. A 4-fold site of C is empty. The two empty sites are 3.08 Å apart. Of the host's other atoms, these have drawn together: Si–Si from 3.08 to 2.53 Å."}}, {"method": "HSE06, with r²SCAN's change to the finer mesh in its energy", "charge": -1, "stable_for_fermi_levels_eV": null, "net_spin_μB": 1, "structure": "A 4-fold site of C is empty. A 4-fold site of C is empty. The two empty sites are 3.08 Å apart. Of the host's other atoms, these have drawn together: Si–Si from 3.08 to 2.45 Å, Si–Si from 3.08 to 2.45 Å and Si–Si from 3.08 to 2.34 Å. Its largest moments, in μB, are 0.37 on Si.", "energy_eV": {"HSE06": 512.46}, "of_which_Kumagai_Oba_correction_eV": 0.229}, {"method": "HSE06, with r²SCAN's change to the finer mesh in its energy", "charge": -2, "stable_for_fermi_levels_eV": null, "net_spin_μB": 0, "structure": "A 4-fold site of C is empty. A 4-fold site of C is empty. The two empty sites are 3.08 Å apart. Of the host's other atoms, these have drawn together: Si–Si from 3.08 to 2.45 Å, Si–Si from 3.08 to 2.46 Å and Si–Si from 3.08 to 2.34 Å.", "energy_eV": {"HSE06": 515.303}, "of_which_Kumagai_Oba_correction_eV": 0.724}], "search": {"charges_tried": [-2, -1, 0, 1, 2, 3, 4, 5, 6], "r2SCAN_relaxations_in_the_small_cell": 365, "r2SCAN_relaxations_in_the_main_cell": 63, "HSE06_relaxations": 19}, "host_crystal": {"lattice": "relaxed in r²SCAN", "primitive_cell_Å": ["2.1781 -2.1781 0.0000", "-2.1781 0.0000 -2.1781", "2.1781 2.1781 0.0000"], "atoms_Å": ["Si 0.0000 0.0000 0.0000", "C 1.0891 -1.0891 -1.0891"], "static_permittivity_in_r2SCAN_xx_yy_zz": [9.8, 9.8, 9.8], "supercells": {"small": {"atoms": 90, "nearest_image_Å": 10.2}, "main": {"atoms": 216, "nearest_image_Å": 13.1, "matrix": [[-3, 0, 3], [-3, 0, -3], [-3, -6, -3]], "k_point": [0.23, -0.23, -0.25]}, "large": {"atoms": 512, "nearest_image_Å": 17.4}}}, "run_times": ["search of many r²SCAN relaxations, four at a time, in the small cell, 12 runs (88 to 89 atoms): 384 to 868 s each on 16 vCPUs (AMD EPYC).", "r²SCAN relaxation, in the main cell, 65 runs: 37 to 351 s each on 8 vCPUs (AMD EPYC, Intel Xeon).", "HSE06 band edges, in the primitive cell (2 atoms): 6 s on 32 vCPUs (AMD EPYC).", "r²SCAN band edges, in the primitive cell, 2 runs (2 atoms): 4 to 17 s each on 32 vCPUs (AMD EPYC).", "HSE06 relaxation, in the main cell, 20 runs: 5 to 19 s each on one H100.", "r²SCAN single point, in the main cell on 2×2×2 k-points, 26 runs: 55 to 234 s each on 16 vCPUs (AMD EPYC).", "r²SCAN single point, in the main cell, 11 runs: 31 to 85 s each on 8 vCPUs (AMD EPYC).", "r²SCAN relaxation, in the large cell, 6 runs: 6 to 11 s each on one H100."]}